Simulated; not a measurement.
{"formula": "Tl2NpI4Br2", "space_group": "C2/m", "property": "effective masses", "method": {"name": "r²SCAN+rVV10 without spin–orbit coupling or phonons, as the bare bands' conductivity masses, averaged over each edge's carriers at 300 K", "program": "The DFT code and BoltzTraP2 26.3.1"}, "notes": ["A carrier's mass is the harmonic mean over directions.", "The distance to the next band is the least at one k-point, among the states within 0.1 eV of the edge.", "The masses are averaged over magnetic domains.", "The moments are held in their order, which a real crystal may have lost at 300 K. Another order, even of nearly the same energy, can halve or double a heavy mass.", "In reality an actinide's 5f bands are much changed by spin–orbit coupling and by correlation, which are left out, so the figures for any edge that is made of them are only a rough guide.", "The remaining notes are on the crystal's structure and ground state.", "A partly filled 5f shell has several states in r²SCAN, and a calculation can end in one that is up to 0.1 eV per atom above the lowest, with another gap and another ranking of the magnetic orders.", "The ground state's moments on neptunium are the spins alone, without the orbital moments that spin–orbit coupling brings. The real moments on neptunium, and their order, may be quite different, or they may vanish.", "r²SCAN puts the filled 5f levels of neptunium too high and the empty ones too low, so the real gap may be much wider than r²SCAN's, as it was by 1.5 to 2 eV in our tests of three dioxides.", "r²SCAN+rVV10 can choose the wrong magnetic order, or give one to a crystal that really has none."], "caution": "Some of these results are doubtful; see the notes after them.", "values": {"electron_mass_mₑ": 16, "electron_masses_by_direction_mₑ": {"at 21° from the normal to the ab plane": 8.9, "along b": 19, "along [10−1]": 36}, "electron_density_of_states_mass_mₑ": 11, "effective_density_of_conduction_states_at_300_K_per_cm3": 8.7e+20, "distance_to_the_next_conduction_band_of_its_spin_eV": 0.01, "hole_mass_mₑ": 3.6, "hole_masses_by_direction_mₑ": {"at 19° from [101]": 1.9, "along b": 5.2, "at 13° from [10−1]": 8.2}, "hole_density_of_states_mass_mₑ": 4.3, "effective_density_of_valence_states_at_300_K_per_cm3": 2.2e+20, "distance_to_the_next_valence_band_of_its_spin_eV": 0.0}, "structure": {"cell": {"a": 13.29, "b": 8.123, "c": 8.151, "beta": 127.02}, "sites": [["Tl", "4i", 0.241, 0, 0.7387], ["Np", "2a", 0, 0, 0], ["I", "8j", 0.0487, 0.2565, 0.3036], ["Br", "4i", 0.2494, 0, 0.162]], "relaxed_in": "r²SCAN+rVV10", "starting_structure": "a calculated one from the Alexandria database"}, "ground_state": {"method": "r²SCAN+rVV10", "program": "dft", "energy_above_hull_meV_per_atom": 31, "magnetic_order": "antiferromagnetic"}, "notes_on_the_results": {"notes": ["The magnetic cell is twice as large as the crystal's primitive cell. That folds the bands, so the next band can be the same one, brought from another wavevector.", "The remaining notes are on the crystal's structure and ground state.", "The spins lie 7.8 Å or more apart and hardly couple, so they would be paramagnetic at all but the lowest temperatures."], "on_the_method": {"known_error": "We have no test on magnets or on bands as narrow as its electrons' and holes', whose masses depend strongly on the functional, and whose real carriers often hop as small polarons."}}, "run_times": {"this_property": ["r²SCAN+rVV10 single point with band energies, 5 runs (18 atoms, 64 k-points, spin-polarised): from 4.3 min (bands at 42 k-points) to 14 min (bands at 320 k-points) on 16 vCPUs (Intel Xeon), summing to 48 min.", "BoltzTraP2, band interpolation and Boltzmann transport (18 atoms, 22 bands, 571 irreducible k-points): 7 s on 4 vCPUs (AMD EPYC).", "Together these used 13 vCPU-hours."]}}